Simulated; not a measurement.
{"formula": "YZr2Ag", "space_group": "P4mm", "property": "magnetic moments under pressure", "method": {"name": "r²SCAN, from cells of slightly less and more volume with the shape and atoms relaxed, at 0 K", "program": "dft", "known_error": "In our tests of r²SCAN on three strongly magnetic metals, the net moment's fall with pressure was within 12% of the measured one in two of them, but three times too small in YFe₂, and in 29 crystals whose d ln m/d ln V was 1 or more, another meta-GGA found no magnetic order in half, and typically differed by a factor of two in the rest."}, "caution": "The crystal's structure or ground state is in some doubt; see the notes after the results.", "values": {"log_moment_slope_with_log_volume": 1.21, "hydrostatic_bulk_modulus_GPa": 79.2}, "structure": {"cell": {"a": 3.332, "c": 8.532}, "sites": [["Y", "1a", 0, 0, 0], ["Zr", "1a", 0, 0, 0.4637], ["Zr", "1b", 0.5, 0.5, 0.7056], ["Ag", "1b", 0.5, 0.5, 0.2489]], "relaxed_in": "r²SCAN", "starting_structure": "a calculated one from the Alexandria database"}, "ground_state": {"method": "r²SCAN", "program": "dft", "energy_above_hull_meV_per_atom": 108, "magnetic_order": "ferromagnetic", "kind_of_order_is_decided_in_this_method": false}, "notes_on_the_results": {"notes": ["With 2% less and more volume (steps of 0.02 in ln V), and the shape and atoms relaxed, in the same magnetic order, the pressure changes by +1.64 and −1.53 GPa, which is a bulk modulus of 79.2 GPa. Each 1% of volume changes a by 0.36% and c by 0.28%.", "The integral of the spin density's size, which is 0.18 μB per atom, changes by −2.40% when squeezed and by +2.45% when stretched, so d ln m/d ln V is 1.21. The net moment changes by −0.010 and +0.010 μB per formula unit.", "The remaining notes are on the crystal's structure and ground state.", "The magnetic order is undecided, since the lowest states are too close to rank with confidence. DFT often gives a metal weak moments that the real one lacks, so this one's may not be real."]}, "run_times": {"this_property": ["r²SCAN relaxation in a fixed cell, 5 runs (4 atoms, 2,250 k-points, spin-polarised): from 17 s (1 step) to 62 s (3 steps) on 16 vCPUs, summing to 3.9 min."]}}